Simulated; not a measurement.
{"formula": "FeCr2SeS3", "space_group": "Imm2", "property": "refractive index and optical absorption", "method": {"name": "r²SCAN by independent particles, moved to HSE06's gap, without excitons, local fields, phonons or spin–orbit coupling", "program": "dft", "known_error": "We have no test on magnets, and in our tests on 54 other crystals with direct gaps over 1.2 eV, it missed the refractive index measured below the gap by 3% on average."}, "notes": ["HSE06 can open a false gap in a magnetic chalcogenide, pnictide or intermetallic compound of V, Cr, Fe, Co or Ni that is really a metal, or make a real gap far too wide: in one of our tests three times the measured one.", "The onsets share the error of HSE06's gap. In our tests on 44 magnetic insulators of 3d metals, HSE06 missed the measured gap, mostly an edge of absorption, by 0.7 eV on average, and was usually too wide.", "Coordinates of k are in the reciprocal axes of the conventional cell.", "The remaining notes are on the crystal's structure and ground state.", "r²SCAN's large moments can open a gap in a chalcogenide or pnictide of Fe, Co or Ni that is really a metal, as FeSe is, though a real gap may also be over twice as wide.", "r²SCAN can choose the wrong magnetic order, or give one to a crystal that really has none."], "caution": "The crystal's structure or ground state is in some doubt; see the notes after the results.", "structure": {"cell": {"a": 7.169, "b": 7.126, "c": 10.102}, "sites": [["Fe", "2a", 0, 0, 0], ["Fe", "2b", 0, 0.5, 0.223], ["Cr", "4c", 0.2439, 0, 0.3532], ["Cr", "4d", 0, 0.2482, 0.5981], ["Se", "4d", 0, 0.2596, 0.8467], ["S", "4c", 0.229, 0, 0.5911], ["S", "4c", 0.2748, 0, 0.115], ["S", "4d", 0, 0.2335, 0.3573]], "relaxed_in": "r²SCAN", "starting_structure": "a calculated one from the Materials Project"}, "values": {"refractive_index_at_long_wavelengths": 3.12, "electronic_permittivity": 9.75, "refractive_index_at_589_nm": 3.33, "refractive_index_at_589_nm_by_polarisation": {"along a": 3.18, "along b": 3.39, "along c": 3.42}, "birefringence_at_long_wavelengths": 0.074, "birefringence_at_589_nm": 0.241, "abbe_number": null, "onset_of_direct_absorption_at_1_per_μm_eV": 1.82, "onset_above_band_gap_eV": 0.45, "onset_of_direct_absorption_at_10_per_μm_eV": 1.83, "direct_absorption_at_589_nm_per_μm": 58, "efficiency_of_an_ideal_solar_cell_0.5_μm_thick_by_direct_absorption_percent": 18.6}, "ground_state": {"method": "r²SCAN", "program": "dft", "energy_above_hull_meV_per_atom": null, "magnetic_order": "ferrimagnetic"}, "notes_on_the_results": {"notes": ["Every transition is moved up by 1.43 eV, which makes the least direct gap 1.82 eV, as in HSE06. The band gap in HSE06 is 1.36 eV, and without a phonon or the flip of a spin nothing is absorbed between the two.", "The transition across r²SCAN's least direct gap, at a point near k = (0.31, 0.36, 0.39), is weak: its Kane energy 2|p|²/m is 0.10 eV, as a mean over polarisations (0.08 along a, 0.16 along b and 0.07 along c). The first transition at that point whose mean Kane energy is 1 eV or more lies 2.95 eV higher. But absorption is strong just above that gap, so the transition across the least direct gap doesn't describe the edge.", "Up to 9 eV, the mean ε₂, smoothed by 0.1 eV, has peaks of 15 at 2.1 eV and 10 at 5.4 eV.", "Light of 589 nm lies above the direct gap, so the index there is the real part of a complex one, which we haven't tested and which can change fast with the wavelength. The mean index doesn't rise from 656 nm to 486, where it is 4.60 and 2.54, so it has no Abbe number.", "The mean indices, the absorption, its onsets and the efficiency are from n and k averaged over the three principal polarisations, whose permittivities are the eigenvalues of the complex tensor. The electronic permittivity is the mean of those eigenvalues in the static limit, and so needn't be the mean index squared. At 589 nm the three polarisations have indices of 3.18, 3.39 and 3.42, and coefficients 4πk/λ of 54, 58 and 63 per μm. Where the polarisations differ much, a real film or powder can be far from their mean, depending on its grains' size and orientation.", "Sunlight (AM1.5G) offers 34.2 mA/cm² above the band gap of 1.36 eV, of which a film 500 nm thick on a mirror, with no reflection at its front, absorbs 19.2 by direct transitions. With only the radiative loss of a perfect absorber with that gap, a film's efficiency would be 18.6%. That is as uncertain as the absorption near the edge.", "The shift exceeds the gap that it corrects, so the strength of the absorption near the edge is uncertain. Where that absorption is strong, the index is uncertain too, even at long wavelengths. A first run for the transitions at the least direct gap, which isn't listed, settled in another electronic state. It was repeated from the ground state's saved density, and its time includes finding that density again. That density is from an SCF without the optical output, with a smearing of 0.05 eV, starting moments of up to 3.29 μB (the ground state's reach 3.29) and the setting algorithm: direct_min, after 3 other starts had missed the state. The listed iterations are the optical run's alone. In a magnet one shift for all transitions is crude, and those within an ion's own shell, which colour many such crystals, are missing.", "The remaining notes are on the crystal's structure and ground state.", "Learned potentials relaxed some other structures of this formula and put them higher, and DFT didn't calculate them, so one may still be lower."]}, "run_times": {"this_property": ["HSE06 single point with band energies (14 atoms, 3×3×3 k-mesh, bands at 9 k-points, spin-polarised): 53 s on 16 vCPUs (AMD EPYC).", "r²SCAN single point with independent-particle optics (14 atoms, 144 k-points, 72-point k-mesh for the optics, 162 bands, k·p interpolation between the k-points, spin-polarised): 46 s on 16 vCPUs (AMD EPYC).", "r²SCAN single point with independent-particle optics (14 atoms, 144 k-points, 1 k-point for the optics, 48 empty bands, spin-polarised): 7.7 min on 16 vCPUs (Intel Xeon).", "Together these used 2.5 vCPU-hours."]}}